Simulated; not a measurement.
{"formula": "BaMg5Bi4", "space_group": "P-3m1", "property": "point defect", "of": {"defect": "Ba on Mg's site", "site": ["Mg", "1b", 0, 0, 0.5]}, "method": {"name": "HSE06 supercell at one k-point, with the atoms held where r²SCAN+rVV10 left them after a search in PBEsol, and corrected for its size", "program": "VASP 6.6.1, with our DFT code for the band gap and the permittivities, and pydefect 0.10.1 for the correction"}, "notes": ["Charges from +2 to −2 were calculated, in a supercell of 60 atoms whose images lie 9.5 Å apart. There, at one mean-value k-point, away from Γ, VASP relaxed 18 defect structures with PBEsol, and then, with r²SCAN+rVV10, the best at each charge that the defect held. A relaxation stops, often at its first step in the second functional, once it is predicted to gain under 4 meV more in the first or 8 meV in the second, and that gain is counted. One that runs out of steps may have up to 50 meV left. The size correction (after Kumagai and Oba) uses a static permittivity of 23 to 24 by axis. Of three sites it is on the one that is lowest at a charge of 0, by 1.17 and 2.19 eV in PBEsol. Its other charges were started only there, and on another site its levels may differ.", "An electron that might trap itself beside it wasn't sought. Only the nearest neighbours are listed, so longer bonds may be left out.", "The remaining notes are on the crystal's structure and ground state.", "Without spin–orbit coupling, the gap in r²SCAN+rVV10 of a compound of Pb, Bi or Po can be far wider than the real one, as it is in PbTe and Bi₂Te₃.", "With spin–orbit coupling a gap in r²SCAN+rVV10 is usually too narrow, so it needn't be nearer the real one than the gap without."], "structure": {"cell": {"a": 4.756, "c": 15.643}, "sites": [["Ba", "1a", 0, 0, 0], ["Mg", "1b", 0, 0, 0.5], ["Mg", "2d", "1/3", "2/3", 0.2048], ["Mg", "2d", "1/3", "2/3", 0.67], ["Bi", "2d", "1/3", "2/3", 0.3962], ["Bi", "2d", "1/3", "2/3", 0.8581]], "relaxed_in": "r²SCAN+rVV10", "starting_structure": "a calculated one, made by putting other elements into a structure from the Materials Project or the Crystallography Open Database and relaxing it with the learned potential PET-OMat"}, "values": {"host_band_gap_eV": 0.59, "stable_charges": [0], "transition_levels": []}, "ground_state": {"method": "r²SCAN+rVV10", "program": "our DFT code", "energy_above_hull_meV_per_atom": 7, "magnetic_order": "none"}, "notes_on_the_results": {"notes": ["VASP then ran HSE06 on one of the defect's structures and on the perfect cell, with the atoms held. Those are the states that were stable in r²SCAN or might become so, and the hybrid hasn't tested any other charge. The valence-band top is the perfect cell's highest level, moved by r²SCAN's step from its k-point to the true top, and the gap of 0.6 eV is HSE06's by our DFT code. Spin–orbit coupling is left out, and may narrow that gap by up to about 1 eV.", "The defect is neutral at every Fermi level, with no level found in the gap. No positive state was found to be stable in the gap. No negative state was found to be stable in the gap.", "Counting from the valence-band top, the study from r²SCAN+rVV10's energies, in the same gap, has no level in the gap.", "At a charge of 0, it has 6 Bi at 3.41 Å and 6 Mg at 3.82 to 3.85 Å, where Mg had 6 Bi at 3.19 Å and 6 Mg at 3.82 Å."], "on_the_method": {"known_error": "This sort of defect wasn't checked systematically, but donors' levels deeper than 0.1 eV were 0.3 eV from measured ones on average, and anion vacancies' 0.5 eV."}}, "run_times": {"this_property": ["Our DFT code, r²SCAN single point, 2 runs (10 atoms): 6 s (36 k-points) and 8 s (144 k-points) on 4 vCPUs (AMD EPYC).", "Our DFT code, r²SCAN single point with band energies (10 atoms, 98 k-points, bands at 76 k-points): 11 s on 16 vCPUs (AMD EPYC).", "Our DFT code, r²SCAN single point with band energies, 3 runs (10 atoms, 98 k-points): from 8 s (bands at 5 k-points) to 12 s (bands at 26 k-points) on 4 vCPUs (AMD EPYC), summing to 31 s.", "Our DFT code, HSE06 single point with band energies (10 atoms, 72 k-points, bands at 1 k-point): 69 s on 16 vCPUs (AMD EPYC).", "Our DFT code, r²SCAN single point with band energies (10 atoms, 72 k-points, bands at 4 k-points): 5 s on 4 vCPUs (AMD EPYC).", "Our DFT code, r²SCAN DFPT Γ-point phonons, permittivity and Born charges with their ground state (10 atoms, 144 k-points, 1,125-point k-mesh for the density and further k-points of its own for the field's response): 2.6 min on 16 vCPUs (AMD EPYC).", "pydefect, finite-size charge corrections, 15 runs: 2 s each on 4 vCPUs (Intel Xeon), summing to 30 s.", "Its runs, timed or not, include those on the perfect crystal, and the semilocal search for the defect's structures."]}}